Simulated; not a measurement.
{"formula": "BaPtZn2", "space_group": "R3m", "property": "Bader charges", "method": {"name": "r²SCAN, with Bader's analysis of the density", "program": "our DFT code", "known_error": "In our tests on over 100 crystals, our DFT code's and VASP's mean charges of an element differed by 0.01 e in the median, and by about 0.3 e at most, in perchlorates, where our DFT code's match a calculation with all the electrons."}, "notes": ["Sites are numbered by element in the order of the structure's list, and are given only where an element's atoms differ by 0.05 e or more.", "A Bader charge is not an oxidation state: in a salt it's usually smaller, and in an alloy it also counts how the atoms share the space.", "Our own script averages the atoms' charges, and gives any maximum of the density on a bond between two like atoms of a non-metal or metalloid to those atoms.", "Electrons between the atoms, as in an electride, count as an atom's unless the density has a maximum there.", "The values leave out spin–orbit coupling."], "structure": {"cell": {"a": 4.442, "c": 16.984}, "sites": [["Ba", "3a", 0, 0, 0], ["Pt", "3a", 0, 0, 0.1896], ["Zn", "3a", 0, 0, 0.516], ["Zn", "3a", 0, 0, 0.8133]], "relaxed_in": "r²SCAN", "starting_structure": "a calculated one from the Alexandria database"}, "values": {"mean_charges_e": {"Ba": 1.22, "Pt": -1.38, "Zn": 0.08}, "charges_of_unlike_sites_e": {"Zn1": 0.18, "Zn2": -0.03}, "mean_basin_volumes_Å3": {"Ba": 30.3, "Pt": 28.7, "Zn": 18.9}}, "ground_state": {"method": "r²SCAN", "program": "our DFT code", "energy_above_hull_meV_per_atom": 2, "magnetic_order": "none"}, "run_times": {"this_property": ["Our DFT code, r²SCAN single point with Bader charges (4 atoms, 2,560 k-points): 47 s on 4 vCPUs (AMD EPYC)."]}}